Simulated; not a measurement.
{"formula": "MgAs2O6", "space_group": "P-31m", "property": "Seebeck coefficient against doping and temperature", "of": {"carriers": "holes"}, "method": {"name": "Boltzmann equation at a constant relaxation time, on r²SCAN's bands with spin–orbit coupling", "program": "The DFT code and BoltzTraP2 26.3.1", "known_error": "In our only tests with gaps over 1 eV in r²SCAN, on three oxides and TiCoSb, whose gaps reach 2.2 eV, it fell short of all 14 measured coefficients, typically by a third."}, "notes": ["BoltzTraP2 interpolated the bands from 222 k-points that symmetry leaves distinct, and misses further points near the edges by about 3 meV.", "Each mass is that of one parabolic band with as many holes and the same conductivity or Seebeck coefficient.", "The values without an axis are for grains of all orientations side by side.", "While one sign of carrier conducts, the coefficient depends on how the relaxation time changes with energy, and not on its length. The second set of values has scattering in proportion to the density of states, which in doped crystals missed measurements by more, nearly always falling short, and sometimes had the wrong sign.", "Doping only moves the Fermi level in the static crystal's bands, which is crude at 10²¹ per cm³. Phonon drag and polarons are left out, and whether the crystal can be so doped or so heated isn't calculated.", "The remaining notes are on the crystal's structure and ground state.", "The gap in r²SCAN is typically 20 to 30% too narrow, by our tests."], "caution": "Some of these results are doubtful; see the notes after them.", "values": {"net_doping_per_cm3": [1e+18, 1e+19, 1e+20, 1e+21], "seebeck_coefficient_microvolt_per_K": {"300 K": [805, 607, 409, 213], "600 K": [879, 681, 483, 286], "900 K": [917, 719, 520, 322]}, "seebeck_coefficient_with_scattering_by_density_of_states_microvolt_per_K": {"300 K": [772, 573, 375, 178], "600 K": [861, 663, 465, 271], "900 K": [917, 719, 521, 325]}, "seebeck_coefficient_by_axis_microvolt_per_K": {"a": {"300 K": [815, 617, 419, 224], "600 K": [887, 689, 491, 294], "900 K": [929, 731, 532, 335]}, "c": {"300 K": [802, 604, 406, 210], "600 K": [877, 678, 480, 283], "900 K": [912, 714, 516, 318]}}, "conductivity_over_relaxation_time_1e18_per_ohm_m_s": {"300 K": [0.0073, 0.073, 0.73, 7.0], "600 K": [0.0054, 0.054, 0.54, 5.2], "900 K": [0.0046, 0.046, 0.46, 4.5]}, "conductivity_over_relaxation_time_by_axis_1e18_per_ohm_m_s": {"a": {"300 K": [0.0026, 0.026, 0.26, 2.5], "600 K": [0.0021, 0.021, 0.21, 2.0], "900 K": [0.0018, 0.018, 0.18, 1.8]}, "c": {"300 K": [0.017, 0.17, 1.7, 16], "600 K": [0.012, 0.12, 1.2, 12], "900 K": [0.01, 0.1, 1.0, 9.8]}}, "fermi_level_below_the_valence_band_top_eV": {"300 K": [-0.19, -0.13, -0.07, 0.0], "600 K": [-0.43, -0.31, -0.19, -0.07], "900 K": [-0.68, -0.51, -0.33, -0.14]}, "conductivity_mass_in_electron_masses": {"300 K": [3.8, 3.8, 3.9, 4.0], "600 K": [5.2, 5.2, 5.2, 5.4], "900 K": [6.2, 6.2, 6.2, 6.3]}, "seebeck_mass_in_electron_masses": {"300 K": [11, 11, 11, 11], "600 K": [9.9, 9.9, 9.9, 9.8], "900 K": [8.8, 8.8, 8.8, 8.8]}, "highest_power_factor_over_relaxation_time_1e10_W_per_m_K2_s": {"300 K": 32, "600 K": 43, "900 K": 47}, "doping_at_that_power_factor_per_cm3": {"300 K": 1e+21, "600 K": 1e+21, "900 K": 1e+21}, "seebeck_coefficient_at_that_power_factor_microvolt_per_K": {"300 K": 213, "600 K": 286, "900 K": 322}, "gap_of_these_bands_eV": 4.05}, "structure": {"cell": {"a": 4.772, "c": 4.546}, "sites": [["Mg", "1a", 0, 0, 0], ["As", "2d", "1/3", "2/3", 0.5], ["O", "6k", 0.3631, 0, 0.2774]], "relaxed_in": "r²SCAN", "starting_structure": "a calculated one, made by putting other elements into a structure from the Materials Project or the Crystallography Open Database and relaxing it with the learned potential PET-OMat"}, "ground_state": {"method": "r²SCAN", "program": "dft", "energy_above_hull_meV_per_atom": 0, "magnetic_order": "none"}, "notes_on_the_results": {"notes": ["The bands have a gap of 4.05 eV, against a gap of 4.05 eV without spin–orbit coupling.", "Within 0.3 eV of their top, the valence bands have maxima at a point near k = (0.3, 0, 0) (one valley), at a point near k = (0.33, 0.33, 0.3) (2 valleys, 0.04 eV lower), at a point near k = (0.29, −0.15, 0.33) (6 valleys, 0.08 eV lower) and at A (one valley, 0.15 eV lower). Here k is in the reciprocal axes of the conventional cell. Valleys with a barrier of under 15 meV between them count as one.", "The highest power factor is sought among the dopings of 10¹⁷ to 10²¹ per cm³ that give the coefficient the carriers' own sign, and leave the Fermi level within 0.5 eV of the gap. At 300, 600 and 900 K it is still rising at one of those limits.", "The remaining notes are on the crystal's structure and ground state.", "Learned potentials relaxed some other structures of this formula and put them higher, and DFT didn't calculate them, so one may still be lower."]}, "run_times": {"this_property": ["r²SCAN+SOC single point with band energies, 2 runs (9 atoms, 5×5×5 k-mesh): 5 s (bands at 65 k-points) and 11 s (bands at 182 k-points) on 16 vCPUs (AMD EPYC).", "r²SCAN+SOC single point with band energies (9 atoms, 5×5×5 k-mesh, bands at 15 k-points): 9 s on 4 vCPUs (AMD EPYC).", "BoltzTraP2, band interpolation and Boltzmann transport (9 atoms, 6 bands, 222 irreducible k-points): 9 s on 4 vCPUs (AMD EPYC).", "BoltzTraP2, band interpolation and search for valleys (9 atoms, 6 bands, 222 irreducible k-points): 5 s on 4 vCPUs (AMD EPYC).", "Together these used 5.8 vCPU-minutes."]}}